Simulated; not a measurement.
{"formula": "CuH", "space_group": "P6_3mc", "property": "surface energy and band edges", "of": {"face": "(1 1 -2 0)", "termination": "CuH, with CuH at 1.41 Å beneath it as cut"}, "method": {"name": "r²SCAN on a slab, with HSE06 for the band edges that are marked so", "program": "dft", "known_error": "In our tests on ten faces, ionisation energies were on average 0.4 eV off in HSE06 and 0.8 in r²SCAN, and up to 1.1 and 1.7 too low (MgO), and seven faces' affinities 0.3 and 0.4 eV off on average, and up to 0.9 and 1.2; the surface energy is untested."}, "notes": ["The slab is bare and stoichiometric. A learned potential (PET-OMat) chose its cut and starting positions, from which r²SCAN relaxed it, with its middle held. A reconstruction may have been missed."], "caution": "The crystal's structure or ground state is in some doubt; see the notes after the results.", "structure": {"cell": {"a": 2.83, "c": 4.539}, "sites": [["Cu", "2b", "1/3", "2/3", 0], ["H", "2b", "1/3", "2/3", 0.3802]], "relaxed_in": "r²SCAN", "starting_structure": "a measured one from the Crystallography Open Database", "slab": {"atoms": 48, "thickness_A": 17.0, "surface_cell": {"a": 4.54, "b": 4.9, "gamma": 90.0}}}, "values": {"surface_energy_J_per_m2": 0.52, "ionisation_energy_eV": 4.52, "electron_affinity_eV": 3.78, "ionisation_energy_hse06_eV": 4.98, "electron_affinity_hse06_eV": 3.49, "gap_at_face_eV": 0.74, "tensile_surface_stress_averaged_over_directions_N_per_m": 0.2, "outer_atoms_move_out_from_slab_middle_A": {"Cu": -0.33, "H": 0.18}}, "ground_state": {"method": "r²SCAN", "program": "dft", "energy_above_hull_meV_per_atom": 116, "magnetic_order": "none"}, "notes_on_the_results": {"notes": ["The cut breaks 18.0 Cu–H (1.72 Å) bonds per nm², besides 53.9 Cu–Cu (2.80 to 2.83 Å) contacts, for the two new faces together.", "The remaining notes are on the crystal's structure and ground state.", "Its volume ends 6% smaller than in the measured structure from which it began, which is beyond the usual error.", "Learned potentials relaxed some other structures of this formula and put them higher, and DFT didn't calculate them, so one may still be lower.", "At its size, the gap in r²SCAN is typically 20 to 40% too narrow, by our tests, and can be under half the real one."]}, "run_times": {"this_property": ["The learned potential PET-OMat, first guess at the structure, which DFT may not use (4 atoms): 13 s on 4 vCPUs (AMD EPYC).", "The learned potential PET-OMat, screening and relaxations of candidate slabs, 4 runs (at most 128 atoms): from 45 s (1 face) to 3.7 min (12 faces) on 16 vCPUs (AMD EPYC), summing to 8.0 min.", "r²SCAN single point, 4 runs: from 6 s (4 atoms, 800 k-points) to 27 s (32 atoms, 16 k-points, cell with vacuum) on 4 vCPUs (Intel Xeon), summing to 74 s.", "r²SCAN single point, 5 runs (cell with vacuum): from 8 s (20 atoms, 400 k-points) to 72 s (72 atoms, 28 k-points) on 16 vCPUs, summing to 2.0 min.", "r²SCAN single point, 7 runs: from 4 s (4 atoms, 1,008 k-points) to 1.7 min (28 atoms, 70 k-points, cell with vacuum) on 4 vCPUs, summing to 4.1 min.", "r²SCAN relaxation in a fixed cell, 2 runs (cell with vacuum, 5 steps): 30 s (28 atoms, 40 k-points) and 66 s (32 atoms, 25 k-points) on 4 vCPUs.", "r²SCAN relaxation in a fixed cell (48 atoms, 15 k-points, cell with vacuum, 6 steps): 4 s on one H100 GPU.", "r²SCAN relaxation in a fixed cell, 3 runs (cell with vacuum): from 24 s (48 atoms, 25 k-points, 2 steps) to 40 s (40 atoms, 40 k-points, 5 steps) on 16 vCPUs (Intel Xeon), summing to 1.7 min.", "r²SCAN single point with band energies, 3 runs (cell with vacuum): from 40 s (40 atoms, 70 k-points, bands at 43 k-points) to 79 s (48 atoms, 42 k-points, bands at 28 k-points) on 16 vCPUs, summing to 2.9 min.", "r²SCAN single point with band energies, 2 runs (4 atoms, bands at 1 k-point): 5 s (600 k-points) and 5 s (700 k-points) on 4 vCPUs (Intel Xeon).", "HSE06 single point with band energies (4 atoms, 600 k-points, bands at 3 k-points): 8 s on 16 vCPUs (AMD EPYC).", "HSE06 single point, 3 runs (cell with vacuum): from 53 s (28 atoms, 24 k-points) to 2.2 min (32 atoms, 16 k-points) on 16 vCPUs, summing to 4.4 min.", "Together these used 5.6 vCPU-hours and 4 s of an H100.", "These runs were for 4 cuts of its faces together."]}}